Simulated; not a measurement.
{"formula": "Ca2PdAu3Zn4", "space_group": "P-4m2", "property": "relaxed structure and formation energy", "method": {"name": "r²SCAN", "program": "our DFT code", "known_error": "On alloys and other crystals with few anions or none in our tests, it missed measured formation enthalpies by 0.05 eV per atom and volumes by 1.5% on average. Its competing phases and elements may have used any of our builds. Put on one zero, their energies agreed within 0.13 meV per atom in nine of ten, but about one magnetic run in fifty ended in another state."}, "notes": ["A learned potential took the relaxation's first steps, and DFT finished it. No distortion of lower symmetry was looked for, except any that an order of spins or orbitals brings, so the crystal may be unstable against one.", "The values with spin–orbit coupling rest on a further run, with no atom moved. All the others leave it out. In our tests on six compounds, our DFT code and VASP differed by 0.01 eV per atom on average in the coupling's effect on the formation energy.", "The hull is built from a list of measured and predicted phases of these elements, in the same method. Most of those were relaxed by a learned potential and then loosely by DFT, which in a few left the potential's cell as it was.", "In our tests the cohesive energies of 22 transition metals missed by 0.4 eV per atom on average, and a compound carries its elements' errors in proportion.", "The states at the Fermi level are averaged over about 0.1 eV.", "A label such as Au1 counts that element's sites, in the structure's order.", "Our list of phases has no other structure of this formula, so none was compared."], "values": {"formation_energy_eV_per_atom": -0.557, "energy_above_hull_meV_per_atom": 39, "cohesive_energy_eV_per_atom": 3.0, "band_gap_eV": 0.0, "states_at_fermi_level_per_eV_per_atom": 0.39, "unenhanced_sommerfeld_coefficient_mJ_per_K2_per_mol_of_atoms": 0.92, "density_g_per_cm3": 8.92, "volume_Å3_per_atom": 19.34, "magnetic_order": "none", "formation_energy_with_spin_orbit_eV_per_atom": -0.571, "band_gap_with_spin_orbit_eV": 0.0, "states_at_fermi_level_with_spin_orbit_per_eV_per_atom": 0.39, "dimensions_of_bonding": 3, "is_polar": false, "nearest_neighbours_Å": {"Au–Zn": 2.53, "Pd–Zn": 2.56, "Ca–Au": 3.17}, "neighbours": {"Ca": "6 Au (4 at 3.17 and 2 at 3.49 Å), 8 Zn (4 at 3.20 and 4 at 3.52 Å) and 2 Pd at 3.49 Å", "Pd": "4 Zn at 2.56 Å, 4 Au at 2.92 Å and 4 Ca at 3.49 Å [distorted cuboctahedron]", "Au1": "4 Zn at 2.56 Å, 4 Pd at 2.92 Å and 4 Ca at 3.49 Å [distorted cuboctahedron]", "Au2": "5 Zn (1 at 2.53 and 4 at 2.63 Å) and 4 Ca at 3.17 Å", "Zn1 and Zn2": "4 Au at 2.63 Å, 4 Zn at 2.92 Å and 4 Ca at 3.52 Å [distorted cuboctahedron]", "Zn3": "3 Au (1 at 2.53 and 2 at 2.56 Å), 2 Pd at 2.56 Å and 4 Ca at 3.20 Å"}, "lowest_mixture_of_other_formulas": [{"formula": "Ca3Au4Zn4", "space_group": "Immm", "share_of_atoms": 0.55, "formation_energy_eV_per_atom": -0.619, "structure_is_by_analogy": true}, {"formula": "CaAu2Zn2", "space_group": "I4/mmm", "share_of_atoms": 0.25, "formation_energy_eV_per_atom": -0.547, "structure_is_from": "OQMD"}, {"formula": "PdZn", "space_group": "P4/mmm", "share_of_atoms": 0.2, "formation_energy_eV_per_atom": -0.596, "structure_is_from": "the Materials Project"}], "energy_above_that_mixture_meV_per_atom": 39}, "structure": {"cell": {"a": 4.131, "c": 11.333}, "sites": [["Ca", "2g", 0, 0.5, 0.2487], ["Pd", "1a", 0, 0, 0], ["Au", "1b", 0.5, 0.5, 0], ["Au", "2g", 0, 0.5, 0.6434], ["Zn", "1c", 0.5, 0.5, 0.5], ["Zn", "1d", 0, 0, 0.5], ["Zn", "2g", 0, 0.5, 0.8665]], "relaxed_in": "r²SCAN", "before_relaxation": {"source": "a calculated one from the Alexandria database", "space_group": "P-4m2", "cell": {"a": 4.319, "c": 10.89}, "sites": [["Ca", "2g", 0, 0.5, 0.2425], ["Pd", "1a", 0, 0, 0], ["Au", "1b", 0.5, 0.5, 0], ["Au", "2g", 0, 0.5, 0.6398], ["Zn", "1c", 0.5, 0.5, 0.5], ["Zn", "1d", 0, 0, 0.5], ["Zn", "2g", 0, 0.5, 0.8718]]}}, "notes_on_the_results": {"notes": ["The formation energy is relative to fcc Ca, fcc Pd (ferromagnetic in r²SCAN, unlike the real metal; the moments lower that metal by about 10 meV per Pd atom), fcc Au and hcp Zn.", "No lower state came from starting with parallel spins."]}, "run_times": {"relaxation_and_ground_state": ["The learned potential PET-MAD, first guess at the structure, which DFT may not use (10 atoms): 12 s on 4 vCPUs (AMD EPYC).", "Our DFT code, r²SCAN single point, 5 runs (10 atoms): from 14 s (243 k-points, light settings) to 24 s (432 k-points) on 4 vCPUs (AMD EPYC), summing to 1.7 min.", "Our DFT code, r²SCAN relaxation (10 atoms, 196 k-points, 6 steps): 34 s on 4 vCPUs (AMD EPYC).", "Our DFT code, r²SCAN single point with band energies (10 atoms, 256 k-points, bands at 121 k-points): 23 s on 16 vCPUs (AMD EPYC).", "Our DFT code, r²SCAN single point with density of states (10 atoms, 147 k-points, 1,176-point k-mesh for the density of states): 10 s on 16 vCPUs (AMD EPYC).", "Our DFT code, r²SCAN+SOC single point with density of states (10 atoms, 147 k-points, 1,176-point k-mesh for the density of states): 29 s on 16 vCPUs (AMD EPYC).", "Together these used 26 vCPU-minutes."]}}